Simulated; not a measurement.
{"formula": "K2AgRhF6", "space_group": "Fm-3m", "property": "refractive index and optical absorption", "method": {"name": "r²SCAN by independent particles, moved to HSE06's gap, without excitons, local fields, phonons or spin–orbit coupling", "program": "dft", "known_error": "In our tests on 54 crystals with direct gaps over 1.2 eV, it missed the refractive index measured below the gap by 3% on average, while Abbe numbers were about a quarter too high, and absorption near the edge was often only half the measured."}, "notes": ["If this gap lies between the filled and the empty d levels of Rh, excitations within that shell can absorb light far below it.", "The onsets share the error of HSE06's gap. In our tests on 13 compounds of Ru, Rh or Os without moments, to which it gave under 2.3 eV, HSE06's gap was always wider than the measured one, by 0.35 eV on average.", "The remaining notes are on the crystal's structure and ground state.", "r²SCAN puts Cu's and Ag's filled d levels too high, so such a compound's gap is typically 1 to 2 eV too narrow, and can close."], "caution": "Some of these results are doubtful; see the notes after them.", "structure": {"cell": {"a": 8.597}, "sites": [["K", "8c", 0.25, 0.25, 0.25], ["Ag", "4a", 0, 0, 0], ["Rh", "4b", 0.5, 0.5, 0.5], ["F", "24e", 0.2689, 0, 0]], "relaxed_in": "r²SCAN", "starting_structure": "a calculated one from the Materials Project"}, "values": {"refractive_index_at_long_wavelengths": 1.69, "electronic_permittivity": 2.85, "refractive_index_at_589_nm": 1.73, "abbe_number": 19, "onset_of_direct_absorption_at_1_per_μm_eV": 4.47, "onset_above_band_gap_eV": 0.72, "onset_of_direct_absorption_at_10_per_μm_eV": 4.53, "direct_absorption_at_589_nm_per_μm": 0, "efficiency_of_an_ideal_solar_cell_0.5_μm_thick_by_direct_absorption_percent": 0.0}, "ground_state": {"method": "r²SCAN", "program": "dft", "energy_above_hull_meV_per_atom": 16, "magnetic_order": "none"}, "notes_on_the_results": {"notes": ["Every transition is moved up by 1.77 eV, which makes the least direct gap 3.84 eV, as in HSE06. The band gap in HSE06 is 3.75 eV, and without phonons nothing is absorbed between the two.", "The transition across r²SCAN's least direct gap, at X, is forbidden or nearly so: its Kane energy 2|p|²/m is under 0.01 eV. No transition at that point up to 3.0 eV higher has a mean Kane energy of 1 eV.", "Direct absorption that is under 1 per μm, but can still matter in a thick piece, begins at the least direct gap of 3.84 eV.", "Up to 11 eV, the mean ε₂, smoothed by 0.1 eV, has peaks of 7.0 at 4.9 eV, 2.1 at 9.0 eV and 3.4 at 9.9 eV.", "Spin–orbit coupling, which is left out, narrows the least direct gap by 0.09 eV, and may move the onsets by as much.", "The remaining notes are on the crystal's structure and ground state.", "The crystal lies 16 meV per atom above another structure of this formula, one from our own calculations in space group P2_1/c."]}, "run_times": {"this_property": ["HSE06 single point (10 atoms, 4×4×4 k-mesh): 10 s on 16 vCPUs (Intel Xeon).", "r²SCAN single point with independent-particle optics (10 atoms, 5×5×5 k-mesh, 87 bands, k·p interpolation between the k-points): 22 s on 4 vCPUs (Intel Xeon).", "r²SCAN single point with independent-particle optics (10 atoms, 5×5×5 k-mesh, 1 k-point for the optics, 21 empty bands): 11 s on 4 vCPUs (Intel Xeon).", "Together these used 4.9 vCPU-minutes."]}}